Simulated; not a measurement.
{"formula": "NiIrSbO6", "space_group": "P4_2nm", "property": "lattice thermal conductivity", "of": {"temperature_K": 300}, "method": {"name": "the phonons' Boltzmann equation with three-phonon, four-phonon and isotope scattering but none by spins, and wave-like tunnelling between branches, on forces from r²SCAN+U", "program": "The DFT code, phono3py 4.13 and FourPhonon 1.3, with our own scripts for the force constants", "known_error": "In our test of r²SCAN near 300 K on 44 crystals that are bonded in three dimensions, it lay typically 13% above single crystals' measured values and 50% above polycrystals', and one in ten was off by a factor of 2. None of those was a metal or a magnet, or held hydrogen."}, "notes": ["The conductivity is a mean over directions, for the perfect lattice as it is at 0 K, whether or not that survives to this temperature.", "The force constants were fitted to the forces in 40 randomly displaced supercells, with Born charges found by perturbation theory with PBEsol+U, on the crystal as relaxed in that, with a U of 2.5 eV on Ir and 6.2 eV on Ni.", "The forces are those of the antiferromagnetic state that was calculated, at 0 K. Heat that the spins carry is left out, and so is their scattering of phonons. That scattering would lower the lattice's part, above all where the spins are disordered. In our test at 300 K, MnF₂, MnO and MnTe, and NiO and Fe₂O₃ with a U, came out at 0.7 to 1.4 times their measured conductivities, but Cr₂O₃ at 3.4 times.", "The strongest bonds set the cubic forces' share, which says little of a loosely held atom.", "The carriers' medians are weighted by the heat that each mode carries, and that of the free path needn't be the product of the other two. These medians follow whichever modes still carry the heat, so more scattering can raise them.", "Branches are counted from the lowest at each wavevector.", "The phonons' mesh has 405 wavevectors, and a listed mode's share of the heat is that of all its equivalent wavevectors together. The modes nearest Γ also stand for the longer waves that the mesh misses, so their shares, and those of the lowest frequencies, depend on the mesh.", "Tunnelling between branches is in the conductivity, and is left out of the shares of the heat and of the medians.", "The grains' walls are taken to scatter every phonon. The values by axis within one grain include tunnelling.", "The crystal is taken as perfectly ordered, and any mixing of its elements on one kind of site, as in a solid solution, would usually lower the conductivity, and greatly if their masses differ widely.", "The heat capacity and the diffusivity too are the vibrations' alone.", "Wavevectors q are in the reciprocal axes of the conventional cell.", "The values leave out spin–orbit coupling.", "The remaining notes are on the crystal's structure and ground state.", "The magnetic orders were compared without spin–orbit coupling, which is strong on Ir, and can change which is lowest.", "r²SCAN+U can choose the wrong magnetic order, or give one to a crystal that really has none."], "caution": "The crystal's structure or ground state is in some doubt; see the notes after the results.", "structure": {"cell": {"a": 4.574, "c": 9.334}, "sites": [["Ni", "2a", 0, 0, 0], ["Ir", "2a", 0, 0, 0.3356], ["Sb", "2a", 0, 0, 0.6685], ["O", "4c", 0.1909, 0.1909, 0.4981], ["O", "4c", 0.1934, 0.1934, 0.1701], ["O", "4c", 0.2015, 0.2015, 0.8314]], "relaxed_in": "r²SCAN+U (U = 2.4 eV on Ni)", "starting_structure": "a calculated one from the Alexandria database"}, "values": {"conductivity_W_per_m_K": 30, "conductivity_by_axis_W_per_m_K": {"a": 28, "b": 28, "c": 36}, "isotopically_pure_conductivity_W_per_m_K": 31, "conductivity_in_100_nm_grains_W_per_m_K": 14, "conductivity_by_axis_within_one_100_nm_grain_W_per_m_K": {"a": 13, "b": 13, "c": 15}, "frequency_below_which_heat_is_carried_in_100_nm_grains_cm-1": {"50%": 105, "90%": 220}, "percent_of_heat_by_the_lowest_three_branches_in_100_nm_grains": 57, "lattice_thermal_diffusivity_mm2_per_s": 11, "isochoric_heat_capacity_MJ_per_m3_K": 2.77, "heat_carriers": {"median_free_path_nm": 120, "median_speed_km_per_s": 3.4, "median_lifetime_ps": 30, "percent_of_heat_capacity_that_carries_half_the_heat": 1.1}, "frequency_below_which_heat_is_carried_cm-1": {"50%": 80, "90%": 155}, "percent_of_heat_by_frequency_cm-1": {"0 to 50": 23, "50 to 75": 23, "75 to 100": 18, "100 to 125": 16, "125 to 150": 8, "150 to 175": 4, "175 to 200": 1, "200 to 225": 2, "over 225": 4}, "percent_of_heat_by_branch": {"1": 32, "2": 20, "3": 22, "4": 5, "5": 9, "6": 2, "7 to 54": 10}, "modes_that_carry_the_most_heat": [{"branch": 3, "at": "q = (1/9, 0, 1/5)", "equivalent_wavevectors": 8, "frequency_cm-1": 72, "speed_km_per_s": 6.6, "lifetime_ps": 49, "percent_of_heat": 4.7}, {"branch": 1, "at": "q = (1/9, 0, 0)", "equivalent_wavevectors": 4, "frequency_cm-1": 30, "speed_km_per_s": 3.6, "lifetime_ps": 220, "percent_of_heat": 3.8}, {"branch": 3, "at": "q = (0, 0, 1/5)", "equivalent_wavevectors": 2, "frequency_cm-1": 54, "speed_km_per_s": 7.4, "lifetime_ps": 120, "percent_of_heat": 3.7}, {"branch": 3, "at": "q = (1/9, 0, 0)", "equivalent_wavevectors": 4, "frequency_cm-1": 47, "speed_km_per_s": 5.7, "lifetime_ps": 72, "percent_of_heat": 3.1}, {"branch": 1, "at": "q = (1/9, 0, 1/5)", "equivalent_wavevectors": 8, "frequency_cm-1": 37, "speed_km_per_s": 3.4, "lifetime_ps": 110, "percent_of_heat": 2.9}, {"branch": 1, "at": "q = (1/9, 1/9, 1/5)", "equivalent_wavevectors": 8, "frequency_cm-1": 38, "speed_km_per_s": 3.1, "lifetime_ps": 140, "percent_of_heat": 2.6}, {"branch": 2, "at": "q = (0, 0, 1/5)", "equivalent_wavevectors": 2, "frequency_cm-1": 27, "speed_km_per_s": 3.7, "lifetime_ps": 280, "percent_of_heat": 2.2}, {"branch": 1, "at": "q = (0, 0, 1/5)", "equivalent_wavevectors": 2, "frequency_cm-1": 27, "speed_km_per_s": 3.7, "lifetime_ps": 280, "percent_of_heat": 2.2}], "heat_capacity_weighted_anharmonic_linewidth_percent_of_frequency": 0.72, "cubic_forces_at_classical_thermal_displacements_percent_of_harmonic": 13, "four_phonon_percent_of_heat_carrying_phonons_scattering": 3, "tunnelling_percent_of_conductivity": 1}, "ground_state": {"method": "r²SCAN+U", "program": "dft", "energy_above_hull_meV_per_atom": 34, "magnetic_order": "antiferromagnetic"}, "notes_on_the_results": {"notes": ["The conductivity would be 3% higher without four-phonon scattering, and unchanged in the relaxation-time approximation.", "Our own correction for the longest sound waves, which phono3py's mesh samples poorly, gives 13% of the conductivity.", "By the fitted force constants, the lowest optical mode at Γ is 108 cm⁻¹, moving the atoms mostly perpendicular to c, with 48% of its kinetic energy on Ir, 41% on Sb and 11% on O; and the lowest mode of the waves that double the cell, at Z, is 65 cm⁻¹, moving the atoms mostly perpendicular to c, with 43% of its kinetic energy on Ir, 30% on Sb, 16% on O and 10% on Ni. A mode can be low because its atoms are heavy, so these shares needn't show which atom is held most loosely.", "A separate calculation of its harmonic spectrum, by frozen waves, found no imaginary mode at its own wavevectors.", "The remaining notes are on the crystal's structure and ground state.", "The crystal has moments on Ir, which has no U, and in our tests on such compounds the gap in r²SCAN+U was typically a third of HSE06's."]}, "run_times": {"this_property": ["Drawing of randomly displaced supercells: 3 s on 4 vCPUs (AMD EPYC).", "r²SCAN+U single point, 44 runs (spin-polarised): from 60 s (144 atoms, 4 k-points) to 6.9 min (180 atoms, 12 k-points) on 16 vCPUs (AMD EPYC), summing to 1.7 h.", "PBEsol+U single point, 2 runs (36 atoms, 32 k-points, spin-polarised): 24 to 35 s each on 4 vCPUs (AMD EPYC).", "PBEsol+U single point, 2 runs (36 atoms, spin-polarised): 20 s (100 k-points) and 23 s (128 k-points) on 16 vCPUs (AMD EPYC).", "PBEsol+U search for the lowest filling of the orbitals (36 atoms, 9 k-points, spin-polarised, light settings): 56 s on 4 vCPUs (AMD EPYC).", "PBEsol+U relaxation (36 atoms, 75 k-points, spin-polarised, 6 steps): 31 s on 16 vCPUs (AMD EPYC).", "PBEsol+U single point with band energies, 2 runs (36 atoms, 100 k-points, spin-polarised): 29 s (bands at 16 k-points) and 47 s (bands at 39 k-points) on 16 vCPUs (AMD EPYC).", "PBEsol+U DFPT permittivity and Born charges with their ground state (36 atoms, 100 k-points, further k-points of its own for the field's response, spin-polarised): 2.9 min on 16 vCPUs (AMD EPYC).", "phono3py and FourPhonon, phonon Boltzmann transport with three-phonon scattering and randomly sampled four-phonon processes, after a fit of force constants to given forces (18 atoms, 405 three-phonon q-points): 2.5 min on 16 vCPUs (Intel Xeon).", "Together these used 29 vCPU-hours."]}}